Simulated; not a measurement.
{"material": "amorphous Ti₀.₈Sc₀.₂O₁.₃₈N₀.₃₅ on GaN", "family": "amorphous insulators on GaN and silicon carbide", "design": {"channel": "GaN", "host": "Ti", "guest": "Sc", "share": 0.2, "nitrogen": 0.2}, "what": "one periodic stack of amorphous Ti₀.₈Sc₀.₂O₁.₃₈N₀.₃₅ and GaN(0001), with two interfaces", "formula": "Ga120Sc8Ti33H18N136O63", "method": "Quenched from the melt with the learned potential PET-MAD, and partly relaxed in r²SCAN with the channel's inner planes held. The barriers use this stack's line-up, HSE06 edges for the channel, and dielectric-dependent PBE0 edges for the vibrating glass. The channel is two mirrored halves, whose backs are capped with hydrogen and face each other across a gap.", "check_against_measurements": {"summary": "Barriers for holes were compared with 18 photoemission values from three groups, mostly of simple oxides on GaN. A change of insulator within one group's values was 0.63 eV off, against 1.03 eV for predicting no change, but among the metal oxides alone it was hardly better than predicting no change. Barriers for electrons failed the same check (1.6 eV off, no better than no change), and oxynitrides, the interface's own dipole and the other properties are unchecked.", "properties": {"barrier for holes": {"bar": "missed, with an error in a change of 0.63 eV, where 0.5 was allowed and predicting no change gives 1.03", "least_change_taken_as_resolved": "0.65 eV"}}, "failed": {"barrier for electrons": "an error in a change of 1.63 eV, against a bar of 0.50 and 1.60 for predicting no change"}}, "known_limit": "Against 12 measured cases on GaN and SiC, ten of this method's conduction edges were within about 0.8 eV, as often high as low. MgO's was about 3 eV too low, and that of an oxide of Al and Ti 1.5 eV too high. So a change in the barrier for electrons between insulators was no better than predicting none.", "caveats": ["By our own rule, a cell is partly crystallised if its cations' strongest Bragg peak is over half a perfect crystal's. Glassy ones have 0.15 to 0.4 of it, and some lie between.", "The hybrid's gaps of these glasses can miss those of real films by about 2 eV either way. Silica's is 9.9 eV against a measured 8.9 (Afanas'ev and Stesmans, 2000), and MgO's barriers on GaN are 2.3 eV for holes and 0.1 for electrons, against a measured 1.2 and 2.8 (Supardan and colleagues, 2019)."], "against_photoemission": "This very pair wasn't compared. In the check's TiO₂ on GaN, the insulator's conduction edge over the channel's valence edge is 0.53 eV above one group's measured value, and the barrier for holes is 0.34 eV above one group's measured value. Nitrogen moves the valence edge, and this design may miss by another amount.", "quench_ps": 13.8, "partly_crystallised": false, "strongest_bragg_peak_of_the_cations": 0.432, "barriers_ev": {"electrons": 0.718, "holes": -0.35}, "r2scan_gap_at_one_k_point_ev": 1.825, "largest_force_left_ev_angstrom": 0.128, "structure_from_learned_potential": {"lattice_angstrom": [[9.567, 5.524, 0.0], [-9.567, 5.524, 0.0], [0.0, 0.0, 45.387]], "sites_fractional": [["Ga", 0.9984, 0.4992, 0.6184], ["Ga", 0.1618, 0.8312, 0.6177], ["Ga", 0.0013, 0.0026, 0.6178], ["Ga", 0.1644, 0.334, 0.6176], ["Ga", 0.3298, 0.6674, 0.6184], ["Ga", 0.332, 0.1689, 0.6185], ["Ga", 0.5015, 0.5018, 0.6145], ["Ga", 0.6616, 0.8327, 0.6192], ["Ga", 0.4988, 0.9996, 0.618], ["Ga", 0.6631, 0.3293, 0.6177], ["Ga", 0.8337, 0.6708, 0.6168], ["Ga", 0.8274, 0.1658, 0.6205], ["N", 0.1634, 0.6658, 0.6034], ["N", 0.3305, 0.0003, 0.6053], ["N", 0.1664, 0.1693, 0.6037], ["N", 0.3314, 0.5009, 0.6039], ["N", 0.4955, 0.8323, 0.6033], ["N", 0.4988, 0.3328, 0.6031], ["N", 0.6671, 0.6695, 0.603], ["N", 0.8317, 0.001, 0.6058], ["N", 0.6647, 0.1648, 0.6035], ["N", 0.8308, 0.4998, 0.6052], ["N", 0.9996, 0.8362, 0.6029], ["N", 0.9959, 0.3307, 0.6047], ["Ga", 0.1665, 0.6665, 0.5609], ["Ga", 0.3331, 0.0, 0.5615], ["Ga", 0.1669, 0.1671, 0.5609], ["Ga", 0.3325, 0.5003, 0.5607], ["Ga", 0.4994, 0.833, 0.561], ["Ga", 0.4998, 0.3326, 0.5605], ["Ga", 0.6672, 0.668, 0.5604], ["Ga", 0.8329, 0.0003, 0.5619], ["Ga", 0.6669, 0.1661, 0.5609], ["Ga", 0.8331, 0.4999, 0.5613], ["Ga", 0.0003, 0.8341, 0.5605], ["Ga", 0.999, 0.3324, 0.5614], ["N", 0.0, 0.5, 0.5469], ["N", 0.1667, 0.8333, 0.5469], ["N", 0.0, 0.0, 0.5469], ["N", 0.1667, 0.3333, 0.5469], ["N", 0.3333, 0.6667, 0.5469], ["N", 0.3333, 0.1667, 0.5469], ["N", 0.5, 0.5, 0.5469], ["N", 0.6667, 0.8333, 0.5469], ["N", 0.5, 0.0, 0.5469], ["N", 0.6667, 0.3333, 0.5469], ["N", 0.8333, 0.6667, 0.5469], ["N", 0.8333, 0.1667, 0.5469], ["Ga", 0.0, 0.5, 0.5037], ["Ga", 0.1667, 0.8333, 0.5037], ["Ga", 0.0, 0.0, 0.5037], ["Ga", 0.1667, 0.3333, 0.5037], ["Ga", 0.3333, 0.6667, 0.5037], ["Ga", 0.3333, 0.1667, 0.5037], ["Ga", 0.5, 0.5, 0.5037], ["Ga", 0.6667, 0.8333, 0.5037], ["Ga", 0.5, 0.0, 0.5037], ["Ga", 0.6667, 0.3333, 0.5037], ["Ga", 0.8333, 0.6667, 0.5037], ["Ga", 0.8333, 0.1667, 0.5037], ["N", 0.1667, 0.6667, 0.4896], ["N", 0.3333, 1.0, 0.4896], ["N", 0.1667, 0.1667, 0.4896], ["N", 0.3333, 0.5, 0.4896], ["N", 0.5, 0.8333, 0.4896], ["N", 0.5, 0.3333, 0.4896], ["N", 0.6667, 0.6667, 0.4896], ["N", 0.8333, 1.0, 0.4896], ["N", 0.6667, 0.1667, 0.4896], ["N", 0.8333, 0.5, 0.4896], ["N", 0.0, 0.8333, 0.4896], ["N", 1.0, 0.3333, 0.4896], ["Ga", 0.1667, 0.6667, 0.4465], ["Ga", 0.3333, 1.0, 0.4465], ["Ga", 0.1667, 0.1667, 0.4465], ["Ga", 0.3333, 0.5, 0.4465], ["Ga", 0.5, 0.8333, 0.4465], ["Ga", 0.5, 0.3333, 0.4465], ["Ga", 0.6667, 0.6667, 0.4465], ["Ga", 0.8333, 1.0, 0.4465], ["Ga", 0.6667, 0.1667, 0.4465], ["Ga", 0.8333, 0.5, 0.4465], ["Ga", 0.0, 0.8333, 0.4465], ["Ga", 1.0, 0.3333, 0.4465], ["N", 0.0, 0.5, 0.4324], ["N", 0.1667, 0.8333, 0.4324], ["N", 0.0, 0.0, 0.4324], ["N", 0.1667, 0.3333, 0.4324], ["N", 0.3333, 0.6667, 0.4324], ["N", 0.3333, 0.1667, 0.4324], ["N", 0.5, 0.5, 0.4324], ["N", 0.6667, 0.8333, 0.4324], ["N", 0.5, 0.0, 0.4324], ["N", 0.6667, 0.3333, 0.4324], ["N", 0.8333, 0.6667, 0.4324], ["N", 0.8333, 0.1667, 0.4324], ["Ga", 0.0, 0.5, 0.3893], ["Ga", 0.1667, 0.8333, 0.3893], ["Ga", 0.0, 0.0, 0.3893], ["Ga", 0.1667, 0.3333, 0.3893], ["Ga", 0.3333, 0.6667, 0.3893], ["Ga", 0.3333, 0.1667, 0.3893], ["Ga", 0.5, 0.5, 0.3893], ["Ga", 0.6667, 0.8333, 0.3893], ["Ga", 0.5, 0.0, 0.3893], ["Ga", 0.6667, 0.3333, 0.3893], ["Ga", 0.8333, 0.6667, 0.3893], ["Ga", 0.8333, 0.1667, 0.3893], ["N", 0.1667, 0.6667, 0.3752], ["N", 0.3333, 1.0, 0.3752], ["N", 0.1667, 0.1667, 0.3752], ["N", 0.3333, 0.5, 0.3752], ["N", 0.5, 0.8333, 0.3752], ["N", 0.5, 0.3333, 0.3752], ["N", 0.6667, 0.6667, 0.3752], ["N", 0.8333, 1.0, 0.3752], ["N", 0.6667, 0.1667, 0.3752], ["N", 0.8333, 0.5, 0.3752], ["N", 0.0, 0.8333, 0.3752], ["N", 1.0, 0.3333, 0.3752], ["H", 0.3333, 1.0, 0.3527], ["H", 0.1667, 0.1667, 0.3527], ["H", 0.3333, 0.5, 0.3527], ["H", 0.5, 0.8333, 0.3527], ["H", 0.6667, 0.6667, 0.3527], ["H", 0.6667, 0.1667, 0.3527], ["H", 0.8333, 0.5, 0.3527], ["H", 0.0, 0.8333, 0.3527], ["H", 1.0, 0.3333, 0.3527], ["Ga", 0.9939, 0.4913, 0.0022], ["Ga", 0.1617, 0.831, 0.0069], ["Ga", 0.9979, 0.9998, 0.001], ["Ga", 0.1624, 0.3331, 0.0009], ["Ga", 0.3328, 0.6679, 0.0024], ["Ga", 0.3305, 0.1691, 0.9993], ["Ga", 0.4994, 0.4987, 0.0022], ["Ga", 0.6627, 0.83, 0.0009], ["Ga", 0.5003, 0.0003, 0.9996], ["Ga", 0.666, 0.3337, 0.9967], ["Ga", 0.8346, 0.6632, 0.9984], ["Ga", 0.8288, 0.162, 0.9976], ["N", 0.1626, 0.664, 0.0146], ["N", 0.331, 0.0007, 0.0125], ["N", 0.1665, 0.1677, 0.0145], ["N", 0.3312, 0.4989, 0.0147], ["N", 0.4974, 0.8336, 0.0153], ["N", 0.4984, 0.3305, 0.0138], ["N", 0.6686, 0.6658, 0.0137], ["N", 0.8299, 0.9965, 0.0139], ["N", 0.6652, 0.1682, 0.0131], ["N", 0.8299, 0.4962, 0.0146], ["N", 0.9968, 0.8331, 0.0148], ["N", 0.9939, 0.3245, 0.015], ["Ga", 0.1659, 0.6648, 0.0584], ["Ga", 0.3352, 0.0021, 0.0575], ["Ga", 0.1671, 0.1672, 0.0573], ["Ga", 0.333, 0.4991, 0.0578], ["Ga", 0.5004, 0.834, 0.0578], ["Ga", 0.5008, 0.3328, 0.0569], ["Ga", 0.6677, 0.667, 0.0571], ["Ga", 0.8328, 0.0004, 0.057], ["Ga", 0.6678, 0.1682, 0.0563], ["Ga", 0.8318, 0.4989, 0.057], ["Ga", 0.9976, 0.8331, 0.0581], ["Ga", 0.9986, 0.3309, 0.0576], ["N", 0.0, 0.5, 0.0713], ["N", 0.1667, 0.8333, 0.0713], ["N", 0.0, 0.0, 0.0713], ["N", 0.1667, 0.3333, 0.0713], ["N", 0.3333, 0.6667, 0.0713], ["N", 0.3333, 0.1667, 0.0713], ["N", 0.5, 0.5, 0.0713], ["N", 0.6667, 0.8333, 0.0713], ["N", 0.5, 0.0, 0.0713], ["N", 0.6667, 0.3333, 0.0713], ["N", 0.8333, 0.6667, 0.0713], ["N", 0.8333, 0.1667, 0.0713], ["Ga", 0.0, 0.5, 0.1144], ["Ga", 0.1667, 0.8333, 0.1144], ["Ga", 0.0, 0.0, 0.1144], ["Ga", 0.1667, 0.3333, 0.1144], ["Ga", 0.3333, 0.6667, 0.1144], ["Ga", 0.3333, 0.1667, 0.1144], ["Ga", 0.5, 0.5, 0.1144], ["Ga", 0.6667, 0.8333, 0.1144], ["Ga", 0.5, 0.0, 0.1144], ["Ga", 0.6667, 0.3333, 0.1144], ["Ga", 0.8333, 0.6667, 0.1144], ["Ga", 0.8333, 0.1667, 0.1144], ["N", 0.1667, 0.6667, 0.1286], ["N", 0.3333, 1.0, 0.1286], ["N", 0.1667, 0.1667, 0.1286], ["N", 0.3333, 0.5, 0.1286], ["N", 0.5, 0.8333, 0.1286], ["N", 0.5, 0.3333, 0.1286], ["N", 0.6667, 0.6667, 0.1286], ["N", 0.8333, 1.0, 0.1286], ["N", 0.6667, 0.1667, 0.1286], ["N", 0.8333, 0.5, 0.1286], ["N", 0.0, 0.8333, 0.1286], ["N", 1.0, 0.3333, 0.1286], ["Ga", 0.1667, 0.6667, 0.1717], ["Ga", 0.3333, 1.0, 0.1717], ["Ga", 0.1667, 0.1667, 0.1717], ["Ga", 0.3333, 0.5, 0.1717], ["Ga", 0.5, 0.8333, 0.1717], ["Ga", 0.5, 0.3333, 0.1717], ["Ga", 0.6667, 0.6667, 0.1717], ["Ga", 0.8333, 1.0, 0.1717], ["Ga", 0.6667, 0.1667, 0.1717], ["Ga", 0.8333, 0.5, 0.1717], ["Ga", 0.0, 0.8333, 0.1717], ["Ga", 1.0, 0.3333, 0.1717], ["N", 0.0, 0.5, 0.1858], ["N", 0.1667, 0.8333, 0.1858], ["N", 0.0, 0.0, 0.1858], ["N", 0.1667, 0.3333, 0.1858], ["N", 0.3333, 0.6667, 0.1858], ["N", 0.3333, 0.1667, 0.1858], ["N", 0.5, 0.5, 0.1858], ["N", 0.6667, 0.8333, 0.1858], ["N", 0.5, 0.0, 0.1858], ["N", 0.6667, 0.3333, 0.1858], ["N", 0.8333, 0.6667, 0.1858], ["N", 0.8333, 0.1667, 0.1858], ["Ga", 0.0, 0.5, 0.2289], ["Ga", 0.1667, 0.8333, 0.2289], ["Ga", 0.0, 0.0, 0.2289], ["Ga", 0.1667, 0.3333, 0.2289], ["Ga", 0.3333, 0.6667, 0.2289], ["Ga", 0.3333, 0.1667, 0.2289], ["Ga", 0.5, 0.5, 0.2289], ["Ga", 0.6667, 0.8333, 0.2289], ["Ga", 0.5, 0.0, 0.2289], ["Ga", 0.6667, 0.3333, 0.2289], ["Ga", 0.8333, 0.6667, 0.2289], ["Ga", 0.8333, 0.1667, 0.2289], ["N", 0.1667, 0.6667, 0.243], ["N", 0.3333, 1.0, 0.243], ["N", 0.1667, 0.1667, 0.243], ["N", 0.3333, 0.5, 0.243], ["N", 0.5, 0.8333, 0.243], ["N", 0.5, 0.3333, 0.243], ["N", 0.6667, 0.6667, 0.243], ["N", 0.8333, 1.0, 0.243], ["N", 0.6667, 0.1667, 0.243], ["N", 0.8333, 0.5, 0.243], ["N", 0.0, 0.8333, 0.243], ["N", 1.0, 0.3333, 0.243], ["H", 0.3333, 1.0, 0.2655], ["H", 0.1667, 0.1667, 0.2655], ["H", 0.3333, 0.5, 0.2655], ["H", 0.5, 0.8333, 0.2655], ["H", 0.6667, 0.6667, 0.2655], ["H", 0.6667, 0.1667, 0.2655], ["H", 0.8333, 0.5, 0.2655], ["H", 0.0, 0.8333, 0.2655], ["H", 1.0, 0.3333, 0.2655], ["Ti", 0.7237, 0.7375, 0.8164], ["Ti", 0.9902, 0.8475, 0.6796], ["O", 0.5246, 0.3908, 0.7512], ["N", 0.6251, 0.8136, 0.6596], ["O", 0.1526, 0.0271, 0.7099], ["O", 0.1515, 0.3298, 0.9594], ["O", 0.3299, 0.1991, 0.957], ["N", 0.73, 0.892, 0.7955], ["O", 0.3233, 0.6531, 0.9616], ["O", 0.3606, 0.0184, 0.8749], ["N", 0.6618, 0.3578, 0.9551], ["Ti", 0.6393, 0.9742, 0.9416], ["O", 0.8238, 0.6794, 0.7939], ["Ti", 0.1873, 0.9081, 0.8554], ["N", 0.6451, 0.2351, 0.7644], ["O", 0.0294, 0.0214, 0.9612], ["Ti", 0.1272, 0.3385, 0.8549], ["O", 0.0445, 0.1928, 0.7056], ["O", 0.5059, 0.5044, 0.6562], ["O", 0.8787, 0.6646, 0.9604], ["O", 0.9851, 0.6163, 0.8369], ["N", 0.9715, 0.1581, 0.8511], ["Ti", 0.5083, 0.3232, 0.6825], ["O", 0.193, 0.8922, 0.8143], ["O", 0.306, 0.355, 0.8621], ["Ti", 0.8147, 0.2124, 0.7634], ["O", 0.656, 0.6245, 0.8564], ["Sc", 0.6758, 0.4548, 0.8649], ["Ti", 0.881, 0.5505, 0.8029], ["O", 0.5915, 0.664, 0.908], ["Ti", 0.2079, 0.8777, 0.7267], ["Ti", 0.1575, 0.6608, 0.6792], ["Ti", 0.0323, 0.6337, 0.8821], ["O", 0.1713, 0.4221, 0.8189], ["O", 0.0466, 0.5415, 0.7925], ["Ti", 0.475, 0.5124, 0.7357], ["O", 0.8402, 0.7118, 0.6569], ["O", 0.5648, 0.8963, 0.9044], ["Sc", 0.437, 0.8676, 0.8702], ["Ti", 0.3128, 0.8777, 0.7902], ["N", 0.5288, 0.2108, 0.71], ["N", 0.4961, 0.3537, 0.8981], ["O", 0.8524, 0.8367, 0.7049], ["O", 0.6089, 0.9747, 0.7088], ["O", 0.8381, 0.5118, 0.8921], ["O", 0.0266, 0.7457, 0.7109], ["Sc", 0.8537, 0.7172, 0.7438], ["O", 0.9833, 0.9038, 0.7571], ["O", 0.107, 0.1538, 0.9047], ["O", 0.3366, 0.1966, 0.6589], ["O", 0.0875, 0.474, 0.8658], ["Ti", 0.0408, 0.5514, 0.7496], ["N", 0.3203, 0.518, 0.9151], ["Sc", 0.6759, 0.6857, 0.6842], ["O", 0.4833, 0.0067, 0.8104], ["Ti", 0.1518, 0.5925, 0.8285], ["Ti", 0.0159, 0.063, 0.7405], ["O", 0.5107, 0.9931, 0.6588], ["O", 0.0128, 0.4978, 0.659], ["O", 0.5363, 0.65, 0.8082], ["Ti", 0.4597, 0.1989, 0.7572], ["O", 0.6268, 0.292, 0.6574], ["O", 0.4935, 0.8495, 0.7682], ["O", 0.6512, 0.6869, 0.742], ["Ti", 0.1485, 0.1748, 0.9428], ["O", 0.8271, 0.9412, 0.8985], ["O", 0.7346, 0.409, 0.8207], ["N", 0.8643, 0.5286, 0.7536], ["O", 0.8415, 0.0675, 0.7483], ["N", 0.3121, 0.6573, 0.6609], ["N", 0.0985, 0.616, 0.9177], ["N", 0.7977, 0.2872, 0.7133], ["O", 0.0369, 0.809, 0.8796], ["O", 0.0033, 0.3578, 0.7571], ["O", 0.4713, 0.6395, 0.7028], ["O", 0.8159, 0.1877, 0.661], ["Ti", 0.1892, 0.1871, 0.686], ["O", 0.66, 0.4924, 0.7022], ["Ti", 0.9899, 0.0286, 0.8733], ["O", 0.5256, 0.2558, 0.848], ["O", 0.2219, 0.7481, 0.8619], ["Ti", 0.6009, 0.202, 0.808], ["Sc", 0.9746, 0.3269, 0.6879], ["O", 0.6199, 0.8134, 0.9605], ["Ti", 0.6807, 0.8172, 0.8773], ["N", 0.7807, 0.1768, 0.8032], ["Sc", 0.8744, 0.5165, 0.9383], ["Ti", 0.432, 0.5287, 0.8821], ["Ti", 0.7932, 0.0305, 0.8257], ["Ti", 0.4949, 0.8352, 0.6794], ["O", 0.9987, 0.4614, 0.9625], ["O", 0.3411, 0.5054, 0.7574], ["N", 0.3154, 0.7269, 0.811], ["Ti", 0.3784, 0.2087, 0.8703], ["O", 0.3015, 0.8278, 0.7026], ["O", 0.0444, 0.0142, 0.6581], ["N", 0.3491, 0.3594, 0.7027], ["O", 0.4326, 0.6735, 0.8655], ["O", 0.1217, 0.7953, 0.6577], ["Ti", 0.5165, 0.8043, 0.8068], ["Sc", 0.6579, 0.8785, 0.7477], ["Ti", 0.4738, 0.6332, 0.9393], ["O", 0.3289, 0.0045, 0.7548], ["O", 0.1754, 0.342, 0.6595], ["Ti", 0.707, 0.3765, 0.7295], ["O", 0.7952, 0.1162, 0.958], ["N", 0.622, 0.9162, 0.8462], ["Ti", 0.355, 0.498, 0.6758], ["O", 0.841, 0.8807, 0.8464], ["O", 0.1047, 0.5313, 0.7111], ["O", 0.1738, 0.7457, 0.7572], ["O", 0.1369, 0.1831, 0.7656], ["O", 0.4976, 0.5005, 0.9604], ["Sc", 0.1721, 0.3683, 0.7768], ["Ti", 0.5057, 0.3463, 0.9399], ["Ti", 0.1688, 0.5247, 0.9386], ["O", 0.1751, 0.0722, 0.8569], ["O", 0.5048, 0.9897, 0.9593], ["O", 0.443, 0.2108, 0.7955], ["Ti", 0.6478, 0.1468, 0.6883]]}, "structure_after_r2scan": {"lattice_angstrom": [[9.567, 5.524, 0.0], [-9.567, 5.524, 0.0], [0.0, 0.0, 45.387]], "sites_fractional": [["Ga", 0.0018, 0.501, 0.6186], ["Ga", 0.1651, 0.8325, 0.6177], ["Ga", 0.0056, 0.0047, 0.618], ["Ga", 0.1684, 0.3361, 0.6178], ["Ga", 0.3329, 0.669, 0.6184], ["Ga", 0.3356, 0.1708, 0.6186], ["Ga", 0.5051, 0.5033, 0.6147], ["Ga", 0.6657, 0.8345, 0.6195], ["Ga", 0.5026, 0.0013, 0.618], ["Ga", 0.6664, 0.3307, 0.6176], ["Ga", 0.8371, 0.6731, 0.6173], ["Ga", 0.8317, 0.1683, 0.6204], ["N", 0.1664, 0.6672, 0.6034], ["N", 0.334, 0.0019, 0.6054], ["N", 0.1702, 0.1715, 0.6037], ["N", 0.3352, 0.5026, 0.6039], ["N", 0.4992, 0.834, 0.6035], ["N", 0.5021, 0.3344, 0.6031], ["N", 0.6706, 0.6712, 0.6032], ["N", 0.8358, 0.003, 0.6058], ["N", 0.6682, 0.1663, 0.6035], ["N", 0.834, 0.5019, 0.6054], ["N", 0.0028, 0.8378, 0.603], ["N", 0.9999, 0.3331, 0.6047], ["Ga", 0.1668, 0.6667, 0.5609], ["Ga", 0.3336, 0.0002, 0.5616], ["Ga", 0.1672, 0.1674, 0.561], ["Ga", 0.3329, 0.5005, 0.5609], ["Ga", 0.4998, 0.8332, 0.5611], ["Ga", 0.5001, 0.3329, 0.5606], ["Ga", 0.6677, 0.6683, 0.5606], ["Ga", 0.8334, 0.0006, 0.5621], ["Ga", 0.6671, 0.1662, 0.561], ["Ga", 0.8335, 0.5003, 0.5615], ["Ga", 0.0005, 0.8342, 0.5607], ["Ga", 0.9995, 0.3328, 0.5615], ["N", 0.0, 0.5, 0.5469], ["N", 0.1667, 0.8333, 0.5469], ["N", 0.0, 0.0, 0.5469], ["N", 0.1667, 0.3333, 0.5469], ["N", 0.3333, 0.6667, 0.5469], ["N", 0.3333, 0.1667, 0.5469], ["N", 0.5, 0.5, 0.5469], ["N", 0.6667, 0.8333, 0.5469], ["N", 0.5, 0.0, 0.5469], ["N", 0.6667, 0.3333, 0.5469], ["N", 0.8333, 0.6667, 0.5469], ["N", 0.8333, 0.1667, 0.5469], ["Ga", 0.0, 0.5, 0.5037], ["Ga", 0.1667, 0.8333, 0.5037], ["Ga", 0.0, 0.0, 0.5037], ["Ga", 0.1667, 0.3333, 0.5037], ["Ga", 0.3333, 0.6667, 0.5037], ["Ga", 0.3333, 0.1667, 0.5037], ["Ga", 0.5, 0.5, 0.5037], ["Ga", 0.6667, 0.8333, 0.5037], ["Ga", 0.5, 0.0, 0.5037], ["Ga", 0.6667, 0.3333, 0.5037], ["Ga", 0.8333, 0.6667, 0.5037], ["Ga", 0.8333, 0.1667, 0.5037], ["N", 0.1667, 0.6667, 0.4896], ["N", 0.3333, 1.0, 0.4896], ["N", 0.1667, 0.1667, 0.4896], ["N", 0.3333, 0.5, 0.4896], ["N", 0.5, 0.8333, 0.4896], ["N", 0.5, 0.3333, 0.4896], ["N", 0.6667, 0.6667, 0.4896], ["N", 0.8333, 1.0, 0.4896], ["N", 0.6667, 0.1667, 0.4896], ["N", 0.8333, 0.5, 0.4896], ["N", 0.0, 0.8333, 0.4896], ["N", 1.0, 0.3333, 0.4896], ["Ga", 0.1667, 0.6667, 0.4465], ["Ga", 0.3333, 1.0, 0.4465], ["Ga", 0.1667, 0.1667, 0.4465], ["Ga", 0.3333, 0.5, 0.4465], ["Ga", 0.5, 0.8333, 0.4465], ["Ga", 0.5, 0.3333, 0.4465], ["Ga", 0.6667, 0.6667, 0.4465], ["Ga", 0.8333, 1.0, 0.4465], ["Ga", 0.6667, 0.1667, 0.4465], ["Ga", 0.8333, 0.5, 0.4465], ["Ga", 0.0, 0.8333, 0.4465], ["Ga", 1.0, 0.3333, 0.4465], ["N", 0.0, 0.5, 0.4324], ["N", 0.1667, 0.8333, 0.4324], ["N", 0.0, 0.0, 0.4324], ["N", 0.1667, 0.3333, 0.4324], ["N", 0.3333, 0.6667, 0.4324], ["N", 0.3333, 0.1667, 0.4324], ["N", 0.5, 0.5, 0.4324], ["N", 0.6667, 0.8333, 0.4324], ["N", 0.5, 0.0, 0.4324], ["N", 0.6667, 0.3333, 0.4324], ["N", 0.8333, 0.6667, 0.4324], ["N", 0.8333, 0.1667, 0.4324], ["Ga", 0.0, 0.5, 0.3893], ["Ga", 0.1667, 0.8333, 0.3893], ["Ga", 0.0, 0.0, 0.3893], ["Ga", 0.1667, 0.3333, 0.3893], ["Ga", 0.3333, 0.6667, 0.3893], ["Ga", 0.3333, 0.1667, 0.3893], ["Ga", 0.5, 0.5, 0.3893], ["Ga", 0.6667, 0.8333, 0.3893], ["Ga", 0.5, 0.0, 0.3893], ["Ga", 0.6667, 0.3333, 0.3893], ["Ga", 0.8333, 0.6667, 0.3893], ["Ga", 0.8333, 0.1667, 0.3893], ["N", 0.1667, 0.6667, 0.3752], ["N", 0.3333, 1.0, 0.3752], ["N", 0.1667, 0.1667, 0.3752], ["N", 0.3333, 0.5, 0.3752], ["N", 0.5, 0.8333, 0.3752], ["N", 0.5, 0.3333, 0.3752], ["N", 0.6667, 0.6667, 0.3752], ["N", 0.8333, 1.0, 0.3752], ["N", 0.6667, 0.1667, 0.3752], ["N", 0.8333, 0.5, 0.3752], ["N", 0.0, 0.8333, 0.3752], ["N", 1.0, 0.3333, 0.3752], ["H", 0.3333, 1.0, 0.3527], ["H", 0.1667, 0.1667, 0.3527], ["H", 0.3333, 0.5, 0.3527], ["H", 0.5, 0.8333, 0.3527], ["H", 0.6667, 0.6667, 0.3527], ["H", 0.6667, 0.1667, 0.3527], ["H", 0.8333, 0.5, 0.3527], ["H", 0.0, 0.8333, 0.3527], ["H", 1.0, 0.3333, 0.3527], ["Ga", 0.9944, 0.4907, 0.0014], ["Ga", 0.1614, 0.8303, 0.0057], ["Ga", 0.9984, 0.9994, 0.0007], ["Ga", 0.1625, 0.3321, 0.0006], ["Ga", 0.3332, 0.6675, 0.0016], ["Ga", 0.3315, 0.1691, 0.9992], ["Ga", 0.5, 0.4985, 0.002], ["Ga", 0.6631, 0.8299, 0.0005], ["Ga", 0.5005, 0.9995, 0.9994], ["Ga", 0.667, 0.3337, 0.9967], ["Ga", 0.8363, 0.663, 0.9981], ["Ga", 0.8283, 0.1612, 0.9972], ["N", 0.1633, 0.6639, 0.0142], ["N", 0.3311, 1.0, 0.0125], ["N", 0.167, 0.1673, 0.0146], ["N", 0.3316, 0.4988, 0.0146], ["N", 0.4977, 0.8329, 0.0152], ["N", 0.499, 0.3307, 0.0139], ["N", 0.6695, 0.6657, 0.0135], ["N", 0.8303, 0.9963, 0.0137], ["N", 0.6653, 0.1673, 0.0131], ["N", 0.8312, 0.4958, 0.0146], ["N", 0.9976, 0.8331, 0.0149], ["N", 0.9941, 0.3239, 0.0148], ["Ga", 0.166, 0.6649, 0.0579], ["Ga", 0.3349, 0.0018, 0.0572], ["Ga", 0.1671, 0.1672, 0.0572], ["Ga", 0.3329, 0.4991, 0.0574], ["Ga", 0.5003, 0.8339, 0.0575], ["Ga", 0.5009, 0.3328, 0.0569], ["Ga", 0.6679, 0.6671, 0.0568], ["Ga", 0.8328, 0.0004, 0.0567], ["Ga", 0.6677, 0.1682, 0.0561], ["Ga", 0.832, 0.4989, 0.0568], ["Ga", 0.9978, 0.8331, 0.0579], ["Ga", 0.9985, 0.3308, 0.0572], ["N", 0.0, 0.5, 0.0713], ["N", 0.1667, 0.8333, 0.0713], ["N", 0.0, 0.0, 0.0713], ["N", 0.1667, 0.3333, 0.0713], ["N", 0.3333, 0.6667, 0.0713], ["N", 0.3333, 0.1667, 0.0713], ["N", 0.5, 0.5, 0.0713], ["N", 0.6667, 0.8333, 0.0713], ["N", 0.5, 0.0, 0.0713], ["N", 0.6667, 0.3333, 0.0713], ["N", 0.8333, 0.6667, 0.0713], ["N", 0.8333, 0.1667, 0.0713], ["Ga", 0.0, 0.5, 0.1144], ["Ga", 0.1667, 0.8333, 0.1144], ["Ga", 0.0, 0.0, 0.1144], ["Ga", 0.1667, 0.3333, 0.1144], ["Ga", 0.3333, 0.6667, 0.1144], ["Ga", 0.3333, 0.1667, 0.1144], ["Ga", 0.5, 0.5, 0.1144], ["Ga", 0.6667, 0.8333, 0.1144], ["Ga", 0.5, 0.0, 0.1144], ["Ga", 0.6667, 0.3333, 0.1144], ["Ga", 0.8333, 0.6667, 0.1144], ["Ga", 0.8333, 0.1667, 0.1144], ["N", 0.1667, 0.6667, 0.1286], ["N", 0.3333, 1.0, 0.1286], ["N", 0.1667, 0.1667, 0.1286], ["N", 0.3333, 0.5, 0.1286], ["N", 0.5, 0.8333, 0.1286], ["N", 0.5, 0.3333, 0.1286], ["N", 0.6667, 0.6667, 0.1286], ["N", 0.8333, 1.0, 0.1286], ["N", 0.6667, 0.1667, 0.1286], ["N", 0.8333, 0.5, 0.1286], ["N", 0.0, 0.8333, 0.1286], ["N", 1.0, 0.3333, 0.1286], ["Ga", 0.1667, 0.6667, 0.1717], ["Ga", 0.3333, 1.0, 0.1717], ["Ga", 0.1667, 0.1667, 0.1717], ["Ga", 0.3333, 0.5, 0.1717], ["Ga", 0.5, 0.8333, 0.1717], ["Ga", 0.5, 0.3333, 0.1717], ["Ga", 0.6667, 0.6667, 0.1717], ["Ga", 0.8333, 1.0, 0.1717], ["Ga", 0.6667, 0.1667, 0.1717], ["Ga", 0.8333, 0.5, 0.1717], ["Ga", 0.0, 0.8333, 0.1717], ["Ga", 1.0, 0.3333, 0.1717], ["N", 0.0, 0.5, 0.1858], ["N", 0.1667, 0.8333, 0.1858], ["N", 0.0, 0.0, 0.1858], ["N", 0.1667, 0.3333, 0.1858], ["N", 0.3333, 0.6667, 0.1858], ["N", 0.3333, 0.1667, 0.1858], ["N", 0.5, 0.5, 0.1858], ["N", 0.6667, 0.8333, 0.1858], ["N", 0.5, 0.0, 0.1858], ["N", 0.6667, 0.3333, 0.1858], ["N", 0.8333, 0.6667, 0.1858], ["N", 0.8333, 0.1667, 0.1858], ["Ga", 0.0, 0.5, 0.2289], ["Ga", 0.1667, 0.8333, 0.2289], ["Ga", 0.0, 0.0, 0.2289], ["Ga", 0.1667, 0.3333, 0.2289], ["Ga", 0.3333, 0.6667, 0.2289], ["Ga", 0.3333, 0.1667, 0.2289], ["Ga", 0.5, 0.5, 0.2289], ["Ga", 0.6667, 0.8333, 0.2289], ["Ga", 0.5, 0.0, 0.2289], ["Ga", 0.6667, 0.3333, 0.2289], ["Ga", 0.8333, 0.6667, 0.2289], ["Ga", 0.8333, 0.1667, 0.2289], ["N", 0.1667, 0.6667, 0.243], ["N", 0.3333, 1.0, 0.243], ["N", 0.1667, 0.1667, 0.243], ["N", 0.3333, 0.5, 0.243], ["N", 0.5, 0.8333, 0.243], ["N", 0.5, 0.3333, 0.243], ["N", 0.6667, 0.6667, 0.243], ["N", 0.8333, 1.0, 0.243], ["N", 0.6667, 0.1667, 0.243], ["N", 0.8333, 0.5, 0.243], ["N", 0.0, 0.8333, 0.243], ["N", 1.0, 0.3333, 0.243], ["H", 0.3333, 1.0, 0.2655], ["H", 0.1667, 0.1667, 0.2655], ["H", 0.3333, 0.5, 0.2655], ["H", 0.5, 0.8333, 0.2655], ["H", 0.6667, 0.6667, 0.2655], ["H", 0.6667, 0.1667, 0.2655], ["H", 0.8333, 0.5, 0.2655], ["H", 0.0, 0.8333, 0.2655], ["H", 1.0, 0.3333, 0.2655], ["Ti", 0.7363, 0.7384, 0.816], ["Ti", 0.0014, 0.8525, 0.6796], ["O", 0.5379, 0.3955, 0.7504], ["N", 0.6342, 0.8166, 0.66], ["O", 0.1625, 0.0311, 0.7095], ["O", 0.1525, 0.3249, 0.9595], ["O", 0.3331, 0.1986, 0.9574], ["N", 0.7439, 0.891, 0.7948], ["O", 0.3239, 0.651, 0.961], ["O", 0.3696, 0.0221, 0.874], ["N", 0.6652, 0.3573, 0.9553], ["Ti", 0.6363, 0.9719, 0.9412], ["O", 0.835, 0.6788, 0.7935], ["Ti", 0.1963, 0.9122, 0.8548], ["N", 0.6568, 0.2359, 0.7642], ["O", 0.03, 0.0177, 0.9612], ["Ti", 0.1354, 0.3378, 0.854], ["O", 0.0523, 0.1947, 0.7051], ["O", 0.5128, 0.5081, 0.6561], ["O", 0.8881, 0.6648, 0.9608], ["O", 0.99, 0.6114, 0.8378], ["N", 0.9786, 0.1563, 0.8511], ["Ti", 0.5187, 0.327, 0.6822], ["O", 0.2028, 0.8921, 0.8142], ["O", 0.3153, 0.3566, 0.8619], ["Ti", 0.8267, 0.2154, 0.7631], ["O", 0.6623, 0.625, 0.8575], ["Sc", 0.6823, 0.4549, 0.8645], ["Ti", 0.8916, 0.5502, 0.8028], ["O", 0.5932, 0.6631, 0.9085], ["Ti", 0.2181, 0.8806, 0.7272], ["Ti", 0.1658, 0.6643, 0.6792], ["Ti", 0.0374, 0.6403, 0.8817], ["O", 0.1798, 0.4233, 0.8183], ["O", 0.0587, 0.5483, 0.7928], ["Ti", 0.4833, 0.5154, 0.7355], ["O", 0.848, 0.7166, 0.6573], ["O", 0.5679, 0.8995, 0.9039], ["Sc", 0.4451, 0.87, 0.8681], ["Ti", 0.3284, 0.8843, 0.7904], ["N", 0.5391, 0.2138, 0.7094], ["N", 0.5027, 0.3536, 0.8985], ["O", 0.8652, 0.8435, 0.7054], ["O", 0.6173, 0.9779, 0.7088], ["O", 0.8438, 0.5158, 0.8922], ["O", 0.0367, 0.7505, 0.7112], ["Sc", 0.866, 0.7215, 0.7441], ["O", 0.999, 0.9076, 0.7572], ["O", 0.1126, 0.1508, 0.9048], ["O", 0.3449, 0.2015, 0.6588], ["O", 0.0998, 0.4737, 0.8658], ["Ti", 0.0524, 0.5545, 0.7496], ["N", 0.3234, 0.5138, 0.9151], ["Sc", 0.687, 0.6913, 0.6852], ["O", 0.4922, 0.0114, 0.8118], ["Ti", 0.1631, 0.5961, 0.8289], ["Ti", 0.0264, 0.064, 0.7398], ["O", 0.5185, 0.9948, 0.6587], ["O", 0.0217, 0.5022, 0.6589], ["O", 0.5474, 0.6477, 0.8085], ["Ti", 0.4726, 0.2037, 0.7569], ["O", 0.6344, 0.2945, 0.6572], ["O", 0.504, 0.8534, 0.7686], ["O", 0.6629, 0.6915, 0.7406], ["Ti", 0.1506, 0.1711, 0.9428], ["O", 0.8322, 0.9357, 0.8981], ["O", 0.7447, 0.4075, 0.8207], ["N", 0.8757, 0.5306, 0.753], ["O", 0.8523, 0.0699, 0.7481], ["N", 0.3209, 0.6619, 0.6608], ["N", 0.1012, 0.6155, 0.9175], ["N", 0.8076, 0.2902, 0.7128], ["O", 0.0441, 0.8142, 0.8794], ["O", 0.015, 0.3613, 0.7575], ["O", 0.4794, 0.6425, 0.703], ["O", 0.8248, 0.1916, 0.6608], ["Ti", 0.1977, 0.1901, 0.6858], ["O", 0.6723, 0.4952, 0.7014], ["Ti", 0.9951, 0.0247, 0.873], ["O", 0.531, 0.2617, 0.8474], ["O", 0.2273, 0.75, 0.8624], ["Ti", 0.6127, 0.206, 0.8074], ["Sc", 0.9851, 0.3305, 0.6873], ["O", 0.6191, 0.8122, 0.9604], ["Ti", 0.6865, 0.8136, 0.8765], ["N", 0.7891, 0.1747, 0.803], ["Sc", 0.8774, 0.5152, 0.9377], ["Ti", 0.4383, 0.5297, 0.8818], ["Ti", 0.8022, 0.0311, 0.8249], ["Ti", 0.5036, 0.8383, 0.6793], ["O", 0.0007, 0.4597, 0.9621], ["O", 0.3531, 0.5113, 0.7579], ["N", 0.3283, 0.7308, 0.8122], ["Ti", 0.3848, 0.2103, 0.87], ["O", 0.3097, 0.8306, 0.7026], ["O", 0.0532, 0.0178, 0.6579], ["N", 0.3579, 0.3639, 0.7029], ["O", 0.442, 0.6762, 0.8655], ["O", 0.1296, 0.7982, 0.6577], ["Ti", 0.5267, 0.8005, 0.8065], ["Sc", 0.667, 0.8822, 0.7469], ["Ti", 0.4753, 0.6311, 0.9392], ["O", 0.3416, 0.0086, 0.755], ["O", 0.1833, 0.3466, 0.6595], ["Ti", 0.7187, 0.3814, 0.7286], ["O", 0.793, 0.1137, 0.9579], ["N", 0.632, 0.9139, 0.8455], ["Ti", 0.364, 0.5025, 0.6761], ["O", 0.8496, 0.8787, 0.8461], ["O", 0.1146, 0.5346, 0.711], ["O", 0.1871, 0.7491, 0.7572], ["O", 0.1515, 0.187, 0.7641], ["O", 0.5004, 0.4989, 0.9606], ["Sc", 0.1839, 0.3685, 0.7763], ["Ti", 0.5084, 0.3455, 0.9401], ["Ti", 0.1707, 0.5229, 0.9376], ["O", 0.1826, 0.0747, 0.8565], ["O", 0.501, 0.9857, 0.9593], ["O", 0.4538, 0.2148, 0.795], ["Ti", 0.6573, 0.1493, 0.6881]]}, "definitions": "The barrier for holes is the channel's valence edge less the insulator's, and that for electrons is the insulator's conduction edge less the channel's. By our own rule, the glass's valence edge passes over one filled level for every 20 anions, which in oxides usually puts it 0.2 to 0.7 eV under the highest, and with nitrogen can put it further. Its conduction edge passes over up to as many empty levels that are spread over fewer than ten atoms.", "run_times": ["r²SCAN and HSE06 on the channel's crystal (4 atoms): 11 s on 16 vCPUs (Intel Xeon).", "melt, quench and vibrations of the glass with PET-MAD, 6 runs (109 atoms): 1,769 to 2,134 s each on 4 vCPUs (AMD EPYC).", "r²SCAN relaxation of the glass in the DFT code, 6 runs (109 atoms): 274 to 706 s each on 16 vCPUs (Intel Xeon).", "levels of the glass in the DFT code, once with HSE06 and twice with dielectric-dependent PBE0, 6 runs (109 atoms): 483 to 839 s each on 16 vCPUs (Intel Xeon).", "melt and quench of the insulator on the channel with PET-MAD, 10 runs (288 atoms): 1,456 to 1,763 s each on 16 vCPUs (AMD EPYC).", "r²SCAN relaxation of the stack in the DFT code, 10 runs (378 atoms): 336 to 962 s each on 16 vCPUs (AMD EPYC, Intel Xeon)."]}